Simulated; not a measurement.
{"formula": "C14H10ClN3Pt", "space_group": "C2/c", "property": "orbital make-up of the electronic states", "method": {"name": "r²SCAN+rVV10, with Löwdin's projections of the states", "program": "our DFT code", "known_error": "In our tests on 61 crystals, our DFT code and VASP agreed within 0.05 eV on a centre and 1 point on a share nine times in ten, but another choice of orbitals often changes a share by 10 to 60% of itself, and typically moves a centre by 0.1 eV, or by 0.3 for an early metal's d and 0.7 for a metal's p."}, "notes": ["Our DFT code projects the states on free atoms' orbitals, made orthogonal by Löwdin's method, and our own script averages over energy, so counts and shares are approximate.", "A shell's centre is the mean energy of the middle 80% of its filled states, over all its element's atoms, and its marks are the means around their 10% and 90% points. Its count includes its share of the bonds, so a formally empty shell has one too.", "Energies are from the valence-band top, and states are counted down to −12 eV. A shell may have gaps between its marks, so its centre is a mean and needn't be a level. Weight in a distant band can pull a mark far out, and the centre too.", "The shares of the highest filled and the lowest empty state are means over any states that are degenerate with them. Those within 0.3 eV can differ, since a flatter band nearby can outweigh that state.", "The rest of the states lies in shells that aren't named, such as most elements' outer s, or in no orbital, as between the atoms. Most metals' empty p shells aren't projected on, so their neighbours' counts and shares take in part of that weight.", "These states are calculated without spin–orbit coupling, which would split Pt 5d.", "The remaining notes are on the crystal's structure and ground state.", "In a crystal of molecules, the gap in r²SCAN+rVV10 was typically 35 to 45% narrower than by G₀W₀ in our tests."], "caution": "Some of these results are doubtful; see the notes after them.", "structure": {"cell": {"a": 10.851, "b": 13.312, "c": 8.478, "beta": 99.57}, "sites": [["Pt", "4e", 0, 0.0757, 0.25], ["C", "8f", 0.0511, 0.2224, 0.7087], ["C", "8f", 0.0816, 0.1209, 0.6845], ["C", "8f", 0.1597, 0.4794, 0.5168], ["C", "8f", 0.1675, 0.0575, 0.6175], ["C", "8f", 0.1828, 0.4185, 0.0025], ["C", "8f", 0.2192, 0.1107, 0.0732], ["C", "8f", 0.2343, 0.4099, 0.456], ["N", "4e", 0, 0.9344, 0.25], ["N", "8f", 0.1463, 0.0445, 0.1325], ["H", "8f", 0.0972, 0.2878, 0.671], ["H", "8f", 0.0842, 0.4542, 0.5763], ["H", "8f", 0.1269, 0.3622, 0.0503], ["H", "8f", 0.1961, 0.1889, 0.0887], ["H", "8f", 0.2171, 0.3301, 0.4627], ["Cl", "4e", 0, 0.2514, 0.25]], "relaxed_in": "r²SCAN+rVV10", "starting_structure": "a measured one from the Crystallography Open Database"}, "values": {"filled_shells": {"Pt 5d": {"electrons_per_atom": 8.4, "centre_eV": -2.11, "lower_mark_eV": -6.1, "upper_mark_eV": -0.4}, "C 2p": {"electrons_per_atom": 2.7, "centre_eV": -5.46, "lower_mark_eV": -9.5, "upper_mark_eV": -1.6}, "N 2p": {"electrons_per_atom": 3.4, "centre_eV": -5.83, "lower_mark_eV": -9.8, "upper_mark_eV": -2.1}, "H 1s": {"electrons_per_atom": 0.7, "centre_eV": -6.62, "lower_mark_eV": -10.2, "upper_mark_eV": -4.3}, "Cl 3p": {"electrons_per_atom": 5.6, "centre_eV": -2.38, "lower_mark_eV": -3.8, "upper_mark_eV": -0.7}}, "shares_within_0.3_eV_of_the_valence_band_top_percent": {"C 2p": 55, "Pt 5d": 26, "N 2p": 10, "Cl 3p": 8, "the rest": 1}, "shares_within_0.3_eV_of_the_conduction_band_bottom_percent": {"C 2p": 65, "N 2p": 26, "Pt 5d": 3, "Cl 3p": 1, "the rest": 6}, "shares_of_the_highest_filled_state_percent": {"C 2p": 71, "Pt 5d": 13, "N 2p": 8, "Cl 3p": 7, "the rest": 1}, "shares_of_the_lowest_empty_state_percent": {"C 2p": 61, "N 2p": 29, "Pt 5d": 2, "Cl 3p": 1, "the rest": 7}}, "ground_state": {"method": "r²SCAN+rVV10", "program": "our DFT code", "energy_above_hull_meV_per_atom": 236, "magnetic_order": "none"}, "notes_on_the_results": {"notes": ["What a shell has below the lowest energy that is counted, as in the 2s bands of N, O and F, is left out, so its count can be short. That limit may run through a band here, so the marks and centres of H 1s may depend on it."]}, "run_times": {"this_property": ["Our DFT code, r²SCAN+rVV10 single point with density of states (58 atoms, 3×3×3 k-mesh, 7×7×7 k-mesh for the density of states): 2.5 min on 16 vCPUs (Intel Xeon)."]}}